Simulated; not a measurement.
{"formula": "Ba8As3PBr4", "space_group": "R-3m", "property": "electric field gradients and quadrupole couplings", "method": {"name": "r²SCAN+rVV10", "program": "dft", "known_error": "In our tests on 74 crystals, 83 quadrupole couplings of various elements lay typically 10% from the measured ones, and within 25% four times in five, though small ones can be far off."}, "notes": ["The gradients are for atoms at rest. Vzz is the tensor's principal value of largest size. A coupling is the size of eQVzz/h, for the isotope's tabulated quadrupole moment Q (Stone, IAEA, INDC(NDS)-0833, 2021). A site's number counts its element's sites in the structure's order.", "The remaining notes are on the crystal's structure and ground state.", "The gap in r²SCAN+rVV10 is typically 20 to 30% too narrow, by our tests."], "values": {"sites": {"Ba1": {"Vzz_1e21_V_per_m2": 4.23, "asymmetry": 0.0, "isotope": "137Ba", "quadrupole_coupling_size_MHz": 24.1, "highest_NQR_line_MHz": 12.1}, "Ba2": {"Vzz_1e21_V_per_m2": 4.31, "asymmetry": 0.1, "isotope": "137Ba", "quadrupole_coupling_size_MHz": 24.6, "highest_NQR_line_MHz": 12.3}, "As": {"Vzz_1e21_V_per_m2": 3.24, "asymmetry": 0.1, "isotope": "75As", "quadrupole_coupling_size_MHz": 24.3, "highest_NQR_line_MHz": 12.2}, "P": {"Vzz_1e21_V_per_m2": 1.31, "asymmetry": 0.0}, "Br1": {"Vzz_1e21_V_per_m2": -2.58, "asymmetry": 0.0, "Vzz_axis": "along c", "isotope": "79Br", "quadrupole_coupling_size_MHz": 19.3, "highest_NQR_line_MHz": 9.64}, "Br2": {"Vzz_1e21_V_per_m2": -2.21, "asymmetry": 0.25, "Vzz_axis": "along c", "isotope": "79Br", "quadrupole_coupling_size_MHz": 16.5, "highest_NQR_line_MHz": 8.33}}}, "structure": {"cell": {"a": 9.477, "c": 23.3}, "sites": [["Ba", "6c", 0, 0, 0.2401], ["Ba", "18h", 0.165, 0.835, 0.5729], ["As", "9d", 0.5, 0, 0.5], ["P", "3b", 0, 0, 0.5], ["Br", "3a", 0, 0, 0], ["Br", "9e", 0.5, 0, 0]], "relaxed_in": "r²SCAN+rVV10", "starting_structure": "a calculated one from the Alexandria database"}, "ground_state": {"method": "r²SCAN+rVV10", "program": "dft", "energy_above_hull_meV_per_atom": 1, "magnetic_order": "none"}, "notes_on_the_results": {"notes": ["By Löwdin's projections, Br1's p orbital along the axis of Vzz holds 1.81 electrons, and the two across it 1.81 each on average; Br2's p orbital along the axis of Vzz holds 1.81 electrons, and the two across it 1.81 each on average. These counts move charge from anions to cations, so they compare only between sites with like neighbours, and to about 0.03 electron. In our tests an imbalance of under 0.2 electron followed the gradient poorly."]}, "run_times": {"this_property": ["r²SCAN+rVV10 single point with electric field gradients (16 atoms, 4×4×4 k-mesh): 46 s on 4 vCPUs (Intel Xeon).", "r²SCAN+rVV10 single point (16 atoms, 4×4×4 k-mesh): 61 s on 4 vCPUs (Intel Xeon).", "Together these used 7.1 vCPU-minutes."]}}